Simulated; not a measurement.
{"formula": "La2Pd3AuAs4", "space_group": "P-4m2", "property": "Bader charges", "method": {"name": "r²SCAN, with Bader's analysis of the density", "program": "our DFT code", "known_error": "In our tests on over 100 crystals, our DFT code's and VASP's mean charges of an element differed by 0.01 e in the median, and by about 0.3 e at most, in perchlorates, where our DFT code's match a calculation with all the electrons."}, "notes": ["Sites are numbered by element in the order of the structure's list, and are given only where an element's atoms differ by 0.05 e or more.", "A Bader charge is not an oxidation state: in a salt it's usually smaller, and in an alloy it also counts how the atoms share the space.", "Our own script averages the atoms' charges, and gives any maximum of the density on a bond between two like atoms of a non-metal or metalloid to those atoms.", "Electrons between the atoms, as in an electride, count as an atom's unless the density has a maximum there.", "The values leave out spin–orbit coupling."], "values": {"mean_charges_e": {"La": 1.66, "Pd": -0.43, "Au": -0.51, "As": -0.38}, "charges_of_unlike_sites_e": {"Pd1": -0.36, "Pd2": -0.46, "As1": -0.34, "As2": -0.33, "As3": -0.43}, "mean_basin_volumes_Å3": {"La": 22.0, "Pd": 18.9, "Au": 21.8, "As": 19.8}}, "structure": {"cell": {"a": 4.513, "c": 9.896}, "sites": [["La", "2g", 0, 0.5, 0.2542], ["Pd", "1a", 0, 0, 0], ["Pd", "2g", 0, 0.5, 0.6127], ["Au", "1b", 0.5, 0.5, 0], ["As", "1c", 0.5, 0.5, 0.5], ["As", "1d", 0, 0, 0.5], ["As", "2g", 0, 0.5, 0.863]], "relaxed_in": "r²SCAN", "starting_structure": "a calculated one from the Alexandria database"}, "ground_state": {"method": "r²SCAN", "program": "our DFT code", "energy_above_hull_meV_per_atom": 23, "magnetic_order": "none"}, "run_times": {"this_property": ["Our DFT code, r²SCAN single point with Bader charges (10 atoms, 432 k-points): 47 s on 4 vCPUs (AMD EPYC)."]}}